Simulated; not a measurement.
{"formula": "BaSc2F8", "space_group": "C2", "property": "refractive index and optical absorption", "method": {"name": "r²SCAN by independent particles, moved to HSE06's gap, without excitons, local fields, phonons or spin–orbit coupling", "program": "dft", "known_error": "In our tests on 54 crystals with direct gaps over 1.2 eV, it missed the refractive index measured below the gap by 3% on average, while Abbe numbers were about a quarter too high, and absorption near the edge was often only half the measured."}, "notes": ["The onsets rest on HSE06's gap, which is too narrow in such halides, and leave out excitons, which lower a real edge and so take back part of that error. In our tests on five, that gap lay from 1.5 eV under the measured edge of absorption to 0.3 above it.", "Coordinates of k are in the reciprocal axes of the conventional cell.", "The remaining notes are on the crystal's structure and ground state.", "The gap of a halide in r²SCAN is typically 25 to 35% too narrow, by our tests."], "caution": "The crystal's structure or ground state is in some doubt; see the notes after the results.", "values": {"refractive_index_at_long_wavelengths": 1.5, "electronic_permittivity": 2.25, "refractive_index_at_589_nm": 1.51, "refractive_index_at_589_nm_by_polarisation": {"at 23° from c": 1.5, "along b": 1.5, "at 12° from a": 1.52}, "birefringence_at_long_wavelengths": 0.021, "birefringence_at_589_nm": 0.022, "abbe_number": 85, "onset_of_direct_absorption_at_1_per_μm_eV": 8.99, "onset_above_band_gap_eV": 0.11, "onset_of_direct_absorption_at_10_per_μm_eV": 9.22, "direct_absorption_at_589_nm_per_μm": 0, "efficiency_of_an_ideal_solar_cell_0.5_μm_thick_by_direct_absorption_percent": 0.0}, "structure": {"cell": {"a": 14.132, "b": 4.801, "c": 4.908, "beta": 100.45}, "sites": [["Ba", "2a", 0, 0, 0], ["Sc", "4c", 0.1909, 0.6351, 0.7115], ["F", "4c", 0.0836, 0.4651, 0.8593], ["F", "4c", 0.0965, 0.8905, 0.5067], ["F", "4c", 0.2002, 0.3684, 0.4047], ["F", "4c", 0.2013, 0.9147, 0.0374]], "relaxed_in": "r²SCAN", "starting_structure": "a calculated one from the Alexandria database"}, "ground_state": {"method": "r²SCAN", "program": "dft", "energy_above_hull_meV_per_atom": 23, "magnetic_order": "none"}, "notes_on_the_results": {"notes": ["Every transition is moved up by 1.80 eV, which makes the least direct gap 8.89 eV, as in HSE06. That is also its band gap, to within 0.02 eV.", "The transition across r²SCAN's least direct gap, at a point near k = (0.15, 0, 0.35), is weak: its Kane energy 2|p|²/m is 0.01 eV, as a mean over polarisations. The first transition at that point whose mean Kane energy is 1 eV or more lies 1.13 eV higher.", "The polarisations' onsets lie close together: their spread, from where one reaches 1 per μm to where all do, is 0.04 eV.", "Up to 16 eV, the mean ε₂, smoothed, has peaks of 2.3 at 10.0 eV and 3.6 at 12.2 eV.", "The remaining notes are on the crystal's structure and ground state.", "Another structure of this formula, one built by analogy with a form of BaY₂F₈, in space group C2/m, lies 7 meV per atom below the crystal."]}, "run_times": {"this_property": ["HSE06 single point with band energies (11 atoms, 36 k-points, bands at 5 k-points): 25 s on 16 vCPUs (AMD EPYC).", "r²SCAN single point with independent-particle optics, 2 runs (11 atoms, 120 k-points): 29 s (1 k-point for the optics, 41 empty bands) and 5.0 min (55 empty bands) on 4 vCPUs (AMD EPYC).", "Together these used 28 vCPU-minutes."]}}